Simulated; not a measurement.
{"formula": "LaTa4O12", "space_group": "Im-3m", "property": "band gap", "method": {"name": "HSE06, without phonons or spin–orbit coupling", "program": "dft", "known_error": "In our tests HSE06 and r²SCAN disagreed on which magnets are half-metals, as on Co₂MnSi and Co₂FeSi, and we have no test of one spin's gap against measurement."}, "notes": ["HSE06 exaggerates a metal's splitting of the spins, and can make a half-metal of one that really has no such gap, or no moments.", "The calculation keeps the crystal's symmetry, so it could miss a gap that needs orbitals or charges to order, or atoms to pair.", "The remaining notes are on the crystal's structure and ground state.", "Without a U, r²SCAN can turn an insulating oxide or halide with moments into a metal.", "r²SCAN can give a metal moments that are too large, or that the real one lacks, and can choose the wrong order."], "caution": "The crystal's structure or ground state is in some doubt; see the notes after the results.", "structure": {"cell": {"a": 7.881}, "sites": [["La", "2a", 0, 0, 0], ["Ta", "8c", 0.25, 0.25, 0.25], ["O", "24h", 0, 0.2403, 0.2403]], "relaxed_in": "r²SCAN", "starting_structure": "a calculated one from the Alexandria database"}, "values": {"band_gap_eV": 0.0, "gap_of_one_spin_eV": 3.79}, "ground_state": {"method": "r²SCAN", "program": "dft", "energy_above_hull_meV_per_atom": 104, "band_gap_eV": 0.0, "band_gap_with_spin_orbit_eV": 0.0, "magnetic_order": "ferromagnetic", "kind_of_order_is_decided_in_this_method": false}, "notes_on_the_results": {"notes": ["The bands touch, cross or nearly do, so any gap is under 0.05 eV.", "The band edges aren't followed once the gap has closed, so how far the bands overlap or have crossed is unknown.", "It is a half-metal in HSE06: the majority spin has a gap of 3.79 eV, with the Fermi level about 0.4 eV above the gap's lower edge.", "In r²SCAN it isn't a half-metal.", "The remaining notes are on the crystal's structure and ground state.", "The magnetic order is undecided, since the lowest states are too close to rank with confidence."]}, "run_times": {"this_property": ["HSE06 single point with band energies (17 atoms, 4×4×4 k-mesh, bands at 1 k-point, spin-polarised): 59 s on 16 vCPUs (AMD EPYC).", "PBEsol+U single point (17 atoms, 3×3×3 k-mesh, spin-polarised): 3 s on 4 vCPUs (AMD EPYC 9R05).", "HSE06 single point (17 atoms, 4×4×4 k-mesh, spin-polarised): 55 s on 16 vCPUs (AMD EPYC).", "Together these used 31 vCPU-minutes."]}}